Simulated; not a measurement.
{"formula": "K2EuNb5O15", "space_group": "Pbam", "property": "refractive index and optical absorption", "method": {"name": "r²SCAN by independent particles, moved to HSE06's gap, without excitons, local fields, phonons or spin–orbit coupling", "program": "dft", "known_error": "We have no test on magnets, and in our tests on 54 other crystals with direct gaps over 1.2 eV, it missed the refractive index measured below the gap by 3% on average."}, "notes": ["Spin–orbit coupling, which is left out, splits a partly filled f shell, and may change the gap and this spectrum markedly.", "The onsets share the error of HSE06's gap. We have no test on trivalent europium, whose empty 4f level may set the gap, and in our tests on three chalcogenides of divalent europium, whose gaps start from 4f levels, HSE06 was 1 to 1.5 eV narrower than the measured gap.", "Coordinates of k are in the reciprocal axes of the conventional cell.", "The remaining notes are on the crystal's structure and ground state.", "r²SCAN puts Eu's filled 4f levels too high, which narrows the gap of a compound of divalent Eu or closes it, and its volume can be 5% too small. It also binds trivalent Eu too weakly, by about 0.6 eV for each Eu atom beyond its usual error, in our test against measurement.", "Beside the open 4f shell of trivalent Ce, Eu or Yb, the gap in r²SCAN usually opens at the 4f levels, and was 4 to 8 times too narrow in our tests on five oxides.", "r²SCAN can choose the wrong magnetic order, or give one to a crystal that really has none."], "caution": "Some of these results are doubtful; see the notes after them.", "values": {"refractive_index_at_long_wavelengths": 2.12, "electronic_permittivity": 4.51, "refractive_index_at_589_nm": 2.19, "refractive_index_at_589_nm_by_polarisation": {"along a": 2.19, "along b": 2.17, "along c": 2.22}, "birefringence_at_long_wavelengths": 0.034, "birefringence_at_589_nm": 0.047, "abbe_number": null, "onset_of_direct_absorption_at_1_per_μm_eV": 2.87, "onset_above_band_gap_eV": 0.33, "onset_of_direct_absorption_at_10_per_μm_eV": 3.68, "direct_absorption_at_589_nm_per_μm": 0, "efficiency_of_an_ideal_solar_cell_0.5_μm_thick_by_direct_absorption_percent": 5.9}, "structure": {"cell": {"a": 12.525, "b": 12.668, "c": 3.901}, "sites": [["K", "4g", 0.1652, 0.3228, 0], ["Eu", "2a", 0, 0, 0], ["Nb", "2d", 0, 0.5, 0.5], ["Nb", "4h", 0.0723, 0.7891, 0.5], ["Nb", "4h", 0.2154, 0.0785, 0.5], ["O", "2c", 0, 0.5, 0], ["O", "4g", 0.0837, 0.8129, 0], ["O", "4g", 0.1899, 0.0737, 0], ["O", "4h", 0.0045, 0.6547, 0.5], ["O", "4h", 0.0691, 0.1528, 0.5], ["O", "4h", 0.1128, 0.9499, 0.5], ["O", "4h", 0.1604, 0.4936, 0.5], ["O", "4h", 0.2151, 0.7145, 0.5]], "relaxed_in": "r²SCAN", "starting_structure": "a calculated one from the Materials Project"}, "ground_state": {"method": "r²SCAN", "program": "dft", "energy_above_hull_meV_per_atom": 4, "magnetic_order": "ferromagnetic", "kind_of_order_is_decided_in_this_method": false}, "notes_on_the_results": {"notes": ["Every transition is moved up by 2.11 eV, which makes the least direct gap 2.64 eV, as in HSE06. The band gap in HSE06 is 2.55 eV, and without phonons nothing is absorbed between the two.", "The transition across r²SCAN's least direct gap, at a point near k = (0.5, 0.5, 0.25), is forbidden or nearly so: its Kane energy 2|p|²/m is under 0.01 eV. No transition at that point up to 3.0 eV higher has a mean Kane energy of 1 eV.", "Some polarisation reaches 1 per μm at 2.67 eV, and at 3.13 eV all of them do, a spread of 0.46 eV. By axis, it is first reached at 2.67 eV along a, 3.13 eV along b and 2.92 eV along c. In between, the strongest absorption falls back to 0.80 per μm, at 2.98 eV.", "Up to 10 eV, the mean ε₂, smoothed by 0.1 eV, has peaks of 0.90 at 3.6 eV and 8.1 at 7.3 eV.", "The mean index rises by 0.0673 from 656 to 486 nm, for an Abbe number of 17.7, which doesn't count, since the crystal absorbs at or near those wavelengths.", "Sunlight (AM1.5G) offers 5.6 mA/cm² above the band gap of 2.55 eV, of which a film 500 nm thick on a mirror, with no reflection at its front, absorbs 2.9 by direct transitions. With only the radiative loss of a perfect absorber with that gap, a film's efficiency would be 5.9%. That is as uncertain as the absorption near the edge.", "The shift exceeds the gap that it corrects, so the strength of the absorption near the edge is uncertain. Where that absorption is strong, the index is uncertain too, even at long wavelengths. In a magnet one shift for all transitions is crude, and those within an ion's own shell, which colour many such crystals, are missing. r²SCAN misplaces the f levels of Eu, so the transitions from or to them are unreliable.", "The remaining notes are on the crystal's structure and ground state.", "The crystal's relaxation began in space group P4/mbm with 46 atoms in the primitive cell, and didn't keep that symmetry.", "Its Eu has a moment of about 6 μB, which marks it as trivalent, or nearly so. The real trivalent ion has no moment in its ground state, since its orbital moment, which is left out here, cancels its spin. r²SCAN also puts its one empty majority-spin 4f level at or just above the Fermi level, which closes any real gap or makes it far too narrow.", "The magnetic order is undecided, since no other order was obtained on this structure."]}, "run_times": {"this_property": ["HSE06 single point with band energies (46 atoms, 12 k-points, bands at 6 k-points, spin-polarised): 85 s on 32 vCPUs (AMD EPYC).", "r²SCAN single point with independent-particle optics (46 atoms, 90 k-points, 404 bands, k·p interpolation between the k-points, spin-polarised): 3.7 min on 16 vCPUs (AMD EPYC).", "r²SCAN single point with independent-particle optics (46 atoms, 90 k-points, 1 k-point for the optics, 132 empty bands, spin-polarised): 3.7 min on 16 vCPUs (AMD EPYC).", "Together these used 2.7 vCPU-hours."]}}